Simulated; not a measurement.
{"formula": "YZrAg4", "space_group": "P4/mmm", "property": "plasma frequency and Fermi velocity", "method": {"name": "r²SCAN", "program": "The DFT code and BoltzTraP2 26.3.1", "known_error": "In our tests on 28 metals, its plasma frequencies missed the measured ones by 13% in the median and were mostly too high, most of all in the magnets Fe and FeSn, at 1.7 and 2.6 times the measured."}, "notes": ["BoltzTraP2 interpolated the bands from 240 irreducible k-points. The sums over the Fermi surface are at 300 K, without spin–orbit coupling. The plasma frequency is Drude's, unscreened. All electrons are taken to have one mean free path λ, which isn't calculated. Correlations that make electrons heavier are left out.", "These are the figures of the magnetic order that is given, and can change much with that order.", "The remaining notes are on the crystal's structure and ground state.", "r²SCAN can give a metal moments that are too large, or that the real one lacks, and can choose the wrong order."], "caution": "The crystal's structure or ground state is in some doubt; see the notes after the results.", "values": {"plasma_frequency_eV": 3.08, "rms_fermi_velocity_1e5_m_per_s": 4.89, "resistivity_times_mean_free_path_1e-16_ohm_m2": 26.8, "lowest_plasma_frequency_eV": 1.79, "highest_plasma_frequency_eV": 3.56, "resistivity_times_mean_free_path_along_best_axis_1e-16_ohm_m2": 20.6, "resistivity_times_mean_free_path_along_worst_axis_1e-16_ohm_m2": 68.9}, "structure": {"cell": {"a": 3.62, "c": 9.146}, "sites": [["Y", "1a", 0, 0, 0], ["Zr", "1d", 0.5, 0.5, 0.5], ["Ag", "2g", 0, 0, 0.3353], ["Ag", "2h", 0.5, 0.5, 0.1801]], "relaxed_in": "r²SCAN", "starting_structure": "a calculated one from the Open Quantum Materials Database"}, "ground_state": {"method": "r²SCAN", "program": "dft", "energy_above_hull_meV_per_atom": 38, "magnetic_order": "antiferromagnetic", "kind_of_order_is_decided_in_this_method": false}, "notes_on_the_results": {"notes": ["The plasma frequency is 3.56 eV in the ab plane and 1.79 along c, with a root mean square of 3.08. On their own k-mesh, these sums have 0.30 states per eV and atom at the Fermi level.", "The resistivity times λ is 20.6 × 10⁻¹⁶ Ω m² in the ab plane and 68.9 along c, with a harmonic mean of 26.8.", "The remaining notes are on the crystal's structure and ground state.", "The magnetic order is undecided, since the lowest states are too close to rank with confidence."]}, "run_times": {"this_property": ["r²SCAN single point with band energies, 5 runs (12 atoms, 392 k-points, spin-polarised): from 22 s (bands at 45 k-points) to 79 s (bands at 320 k-points) on 16 vCPUs (AMD EPYC), summing to 3.8 min.", "BoltzTraP2, band interpolation and Boltzmann transport, 3 runs (12 atoms): from 4 s (12 bands, 45 irreducible k-points) to 4 s (14 bands, 240 irreducible k-points) on 4 vCPUs (AMD EPYC), summing to 12 s.", "Together these used 62 vCPU-minutes."]}}